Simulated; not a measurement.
{"formula": "Zr3Ru2IrGa3", "space_group": "P-62m", "property": "Bader charges", "method": {"name": "r²SCAN, with Bader's analysis of the density", "program": "our DFT code", "known_error": "In our tests on over 100 crystals, our DFT code's and VASP's mean charges of an element differed by 0.01 e in the median, and by about 0.3 e at most, in perchlorates, where our DFT code's match a calculation with all the electrons."}, "notes": ["A Bader charge is not an oxidation state: in a salt it's usually smaller, and in an alloy it also counts how the atoms share the space.", "Our own script averages the atoms' charges, and gives any maximum of the density on a bond between two like atoms of a non-metal or metalloid to those atoms.", "Electrons between the atoms, as in an electride, count as an atom's unless the density has a maximum there.", "The values leave out spin–orbit coupling."], "structure": {"cell": {"a": 7.203, "c": 3.396}, "sites": [["Zr", "3f", 0.3989, 0, 0], ["Ru", "2d", "1/3", "2/3", 0.5], ["Ir", "1a", 0, 0, 0], ["Ga", "3g", 0.7316, 0, 0.5]], "relaxed_in": "r²SCAN", "starting_structure": "a calculated one from the Open Quantum Materials Database"}, "values": {"mean_charges_e": {"Zr": 1.58, "Ru": -1.58, "Ir": -1.58, "Ga": 0.0}, "mean_basin_volumes_Å3": {"Zr": 13.7, "Ru": 22.0, "Ir": 22.2, "Ga": 15.1}}, "ground_state": {"method": "r²SCAN", "program": "our DFT code", "energy_above_hull_meV_per_atom": 64, "magnetic_order": "none"}, "run_times": {"this_property": ["Our DFT code, r²SCAN single point with Bader charges (9 atoms, 735 k-points): 45 s on 4 vCPUs (AMD EPYC)."]}}